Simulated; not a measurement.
{"formula": "Zr2AlN", "space_group": "R-3m", "property": "orbital make-up of the electronic states", "method": {"name": "r²SCAN, with Löwdin's projections of the states", "program": "our DFT code", "known_error": "In our tests on 61 crystals, our DFT code and VASP agreed within 0.05 eV on a centre and 1 point on a share nine times in ten, but another choice of orbitals often changes a share by 10 to 60% of itself, and typically moves a centre by 0.1 eV, or by 0.3 for an early metal's d and 0.7 for a metal's p."}, "notes": ["Our DFT code projects the states on free atoms' orbitals, made orthogonal by Löwdin's method, and our own script averages over energy, so counts and shares are approximate.", "A shell's centre is the mean energy of the middle 80% of its filled states, over all its element's atoms, and its marks are the means around their 10% and 90% points. Its count includes its share of the bonds, so a formally empty shell has one too.", "What a shell has below the lowest energy that is counted, as in the 2s bands of N, O and F, is left out, so its count can be short.", "Energies are from the Fermi level, and states are counted down to −12 eV. A shell may have gaps between its marks, so its centre is a mean and needn't be a level. Weight in a distant band can pull a mark far out, and the centre too.", "Densities of states are of both spins, and are converged to about 5%, except beside narrow peaks and in dips. Those at the Fermi level are averaged over about 0.1 eV, so beside a steep edge they take in its tail.", "The rest of the states lies in shells that aren't named, such as most elements' outer s, or in no orbital, as between the atoms. Most metals' empty p shells aren't projected on, so their neighbours' counts and shares take in part of that weight."], "caution": "The crystal's structure or ground state is in some doubt; see the notes after the results.", "values": {"filled_shells": {"Zr 4d": {"electrons_per_atom": 2.8, "centre_eV": -2.86, "lower_mark_eV": -5.9, "upper_mark_eV": -0.5}, "Al 3p": {"electrons_per_atom": 2.2, "centre_eV": -2.66, "lower_mark_eV": -6.2, "upper_mark_eV": -1.0}, "N 2p": {"electrons_per_atom": 4.0, "centre_eV": -5.38, "lower_mark_eV": -6.3, "upper_mark_eV": -4.2}}, "states_at_the_fermi_level_per_eV_per_atom": 0.36, "mean_states_per_eV_per_atom_in_ranges_from_the_fermi_level": {"−1.5 to 0 eV": 0.41, "−0.3 to 0 eV": 0.34, "0 to 0.3 eV": 0.35, "0 to 1.5 eV": 0.64}, "shares_at_the_fermi_level_percent": {"Zr 4d": 80, "Al 3p": 11, "N 2p": 4, "the rest": 5}, "states_at_the_fermi_level_per_eV_per_atom_of_its_element": {"Zr 4d": 0.57, "Al 3p": 0.16, "N 2p": 0.061}}, "structure": {"cell": {"a": 3.236, "c": 21.738}, "sites": [["Zr", "6c", 0, 0, 0.2257], ["Al", "3a", 0, 0, 0], ["N", "3b", 0, 0, 0.5]], "relaxed_in": "r²SCAN", "starting_structure": "a calculated one from the Alexandria database"}, "ground_state": {"method": "r²SCAN", "program": "our DFT code", "energy_above_hull_meV_per_atom": 112, "magnetic_order": "none"}, "notes_on_the_results": {"notes": ["Within 1.5 eV of the Fermi level the density of states, per eV and atom and averaged over about 0.1 eV, is highest (1.03) at +1.40 eV. Within 1.5 eV of the Fermi level it is lowest (0.26) at −0.60 eV.", "The remaining notes are on the crystal's structure and ground state.", "Another structure of this formula, one from the Materials Project in space group P6_3/mmc, lies 55 meV per atom below the crystal."]}, "run_times": {"this_property": ["Our DFT code, r²SCAN single point with density of states (4 atoms, 13×13×13 k-mesh, 24×24×24 k-mesh for the density of states): 11 s on 16 vCPUs (AMD EPYC)."]}}